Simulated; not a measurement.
{"material": "amorphous Si₇₇C₁₆H₇ at 2.175 g/cm³", "family": "covalent amorphous films", "design": {"base": "Si", "second": "C", "second_percent": 16, "third": "H", "third_percent": 7, "fourth": null, "fourth_percent": 0, "packing": 92}, "nominal_atomic_percent": {"C": 16.0, "H": 7.0, "Si": 77.0}, "method": "One cell of this glass, which learned potentials quenched from the melt and DFT then relaxed. One cell's values scatter about the glass's. Springs hindered gas molecules from forming while it was hot, and where there is Si they also hinder any O from bonding to C or H. The density is an input. So fast a quench leaves far more dangling bonds than a real film has, and the composition may really crystallise or unmix. VASP then calculated the cells in r²SCAN+rVV10 at one k-point, without spin. A cell counts as relaxed if no force is over 0.15 eV/Å. A learned potential proposes how the ions follow a strain or a field, and directions in which it slides are pinned. That can leave one cell's modulus a fifth too high. The moduli are Voigt's averages, an upper bound. Neighbours are counted within 0.4 Å of the sum of their covalent radii but not across four-membered rings, and their means are over the atoms other than hydrogen. The mean bond length averages each kind of bond's median, and leaves out bonds to hydrogen. The formation energy is from the elements' crystals and molecules, whose runs had their own cutoff and k-meshes, with no correction. The electrons' responses are plain r²SCAN's. The spectrum is of independent electrons on a finer mesh, with the empty bands raised by HSE06's shift. The index is at 633 nm, from ε∞ in a finite field, with that spectrum's dispersion. A defect's absorption can pull a cell's index below √ε∞.", "check_against_measurements": {"summary": "Against measurements on deposited films, at their measured densities, this method's mean error, and its root-mean-square error in a change, were: Young's modulus 15% high and 31% (9 cases, and 4 with no value); index 31% high and 76% (10 cases, and 7 with no value); dielectric constant κ 4% low and 23% (13 cases, and 1 with no value). Over amorphous materials of all sorts, they were 1% high and 2% for 50 bond lengths, and 1% high and 13% for 53 coordination numbers. The index did no better than predicting no change. No formation energy or thermal conductivity was compared.", "properties": {"Young's modulus": {"bar": "missed, with an error in a change of 31%, against a bar of 22% and 143% for predicting no change", "least_change_taken_as_resolved": "37%"}, "dielectric constant κ": {"bar": "missed, with an error in a change of 23%, against a bar of 15% and 40% for predicting no change", "least_change_taken_as_resolved": "27%"}, "mean bond length": {"bar": "missed, with an error in a change of 2.7% among films, against a bar of 2% and 22% for predicting no change", "least_change_taken_as_resolved": "4%"}, "mean coordination number": {"bar": "missed, with an error in a change of 13% (15% among films), against a bar of 10% and 69% for predicting no change", "least_change_taken_as_resolved": "17%"}}, "failed": {"refractive index": "an error in a change of 76%, against a bar of 3.5% and 18% for predicting no change"}}, "atoms_in_the_cell": {"C": 17, "H": 8, "Si": 82}, "density_g_per_cm3": 2.175, "youngs_modulus_gpa": 111.149, "mean_coordination": 3.899, "mean_bond_length_angstrom": 2.225, "formation_energy_ev_per_atom": 0.258, "pressure_gpa": -4.015, "bulk_modulus_gpa": 59.757, "shear_modulus_gpa": 46.701, "hse06_gap_between_levels_at_gamma_ev": 0.657, "failures": ["It gave no response to a field. Its ε∞ was very uneven or far too large, as a level in the gap can make it, and is left out."], "structure_from_the_learned_potential": {"cubic_cell_side_angstrom": 12.43, "positions_angstrom": {"C": [[8.271, 2.572, 11.031], [0.354, 4.238, 10.859], [1.636, 6.399, 8.98], [1.015, 3.701, 7.922], [0.695, 0.978, 11.099], [9.473, 6.667, 6.174], [10.986, 5.335, 3.635], [11.004, 2.417, 0.079], [10.791, 3.937, 6.335], [10.815, 2.691, 9.284], [11.248, 5.696, 8.632], [9.79, 4.852, 11.013], [8.32, 3.975, 1.099], [11.965, 7.124, 11.204], [0.278, 6.28, 6.098], [12.059, 8.775, 8.136], [8.512, 4.481, 8.179]], "H": [[9.818, 2.864, 3.085], [6.248, 3.617, 5.046], [8.891, 7.146, 8.787], [2.863, 10.69, 12.414], [4.275, 11.804, 5.745], [2.969, 11.288, 7.487], [6.524, 4.717, 11.425], [0.225, 10.529, 10.066]], "Si": [[3.78, 0.997, 0.562], [9.084, 11.803, 5.735], [4.054, 1.603, 10.752], [6.994, 3.355, 12.266], [10.36, 9.497, 8.947], [1.228, 4.571, 6.197], [9.811, 8.696, 3.056], [5.942, 9.746, 3.876], [10.941, 5.631, 5.442], [3.625, 7.254, 5.976], [2.853, 11.004, 8.951], [7.095, 1.155, 2.55], [1.374, 1.15, 0.558], [11.43, 3.645, 3.286], [12.201, 6.736, 0.653], [7.504, 6.429, 5.958], [4.699, 4.622, 8.582], [12.383, 2.951, 1.254], [8.815, 6.418, 11.401], [0.995, 9.51, 9.275], [12.363, 0.931, 6.615], [11.433, 5.495, 10.477], [6.872, 5.437, 8.201], [4.648, 4.804, 2.223], [5.23, 10.674, 9.516], [3.852, 9.918, 2.838], [6.313, 9.958, 7.437], [1.627, 4.542, 9.51], [1.296, 8.465, 1.102], [6.121, 1.336, 7.502], [12.385, 12.152, 1.857], [1.647, 9.119, 3.332], [0.93, 4.72, 0.193], [10.577, 0.622, 0.633], [11.973, 2.524, 10.848], [8.544, 1.316, 6.977], [9.176, 3.607, 9.727], [12.254, 10.315, 0.413], [11.998, 9.256, 6.325], [11.816, 12.016, 11.315], [5.837, 8.277, 5.787], [4.115, 11.025, 0.748], [11.523, 11.433, 5.551], [5.696, 11.914, 6.194], [12.117, 10.54, 3.474], [10.453, 6.523, 2.356], [9.823, 8.441, 5.616], [7.836, 10.201, 0.565], [10.075, 11.816, 9.783], [8.708, 9.894, 7.136], [11.577, 3.923, 8.052], [4.166, 2.839, 7.141], [10.085, 9.408, 0.565], [3.256, 5.054, 0.269], [1.826, 1.985, 7.769], [5.391, 2.536, 1.472], [8.95, 3.55, 6.523], [8.045, 0.699, 10.876], [9.552, 6.092, 7.982], [6.263, 6.708, 1.582], [7.536, 4.336, 4.786], [8.291, 3.178, 2.799], [5.794, 9.948, 11.744], [1.321, 7.546, 10.478], [7.401, 8.735, 2.399], [3.698, 3.956, 10.584], [10.376, 8.164, 11.043], [8.25, 0.073, 0.746], [8.426, 5.865, 1.212], [3.29, 6.421, 8.09], [1.268, 7.796, 5.352], [6.672, 6.31, 10.49], [5.924, 0.516, 9.721], [0.089, 6.845, 7.932], [9.532, 3.451, 12.229], [5.326, 7.657, 11.979], [3.524, 4.845, 5.79], [2.106, 0.733, 9.796], [2.964, 7.35, 12.177], [7.083, 11.847, 4.316], [10.538, 1.115, 8.28], [12.046, 2.914, 5.369]]}}, "structure_relaxed_by_dft": {"cubic_cell_side_angstrom": 12.43, "positions_angstrom": {"C": [[8.269, 2.553, 11.013], [0.347, 4.275, 10.847], [1.644, 6.466, 9.029], [1.057, 3.756, 7.911], [0.702, 0.995, 11.086], [9.49, 6.69, 6.131], [10.95, 5.279, 3.612], [11.015, 2.435, 0.079], [10.816, 3.949, 6.33], [10.82, 2.727, 9.284], [11.249, 5.717, 8.625], [9.751, 4.869, 11.01], [8.314, 3.885, 1.114], [11.897, 7.134, 11.241], [0.3, 6.278, 6.078], [12.046, 8.782, 8.164], [8.512, 4.496, 8.153]], "H": [[9.824, 2.681, 3.117], [6.292, 3.63, 4.996], [8.904, 7.182, 8.753], [2.845, 10.611, 12.323], [4.327, 11.831, 5.729], [2.938, 11.279, 7.457], [6.382, 4.515, 11.659], [0.195, 10.577, 10.072]], "Si": [[3.787, 0.949, 0.563], [9.134, 11.821, 5.72], [4.081, 1.621, 10.768], [6.979, 3.269, 12.299], [10.332, 9.484, 9.003], [1.291, 4.574, 6.144], [9.526, 8.495, 3.032], [5.936, 9.769, 3.895], [10.955, 5.621, 5.42], [3.629, 7.121, 6.057], [2.844, 11.015, 8.93], [7.092, 1.11, 2.579], [1.416, 1.2, 0.521], [11.475, 3.608, 3.289], [12.124, 6.717, 0.68], [7.521, 6.445, 5.871], [4.651, 4.708, 8.566], [12.405, 2.96, 1.246], [8.696, 6.398, 11.394], [0.979, 9.55, 9.308], [12.379, 0.984, 6.684], [11.396, 5.516, 10.471], [6.849, 5.43, 8.102], [4.547, 4.715, 2.3], [5.223, 10.667, 9.482], [3.951, 9.611, 2.663], [6.332, 9.95, 7.413], [1.639, 4.613, 9.505], [1.181, 8.449, 1.165], [6.143, 1.378, 7.512], [0.05, 12.22, 1.819], [1.684, 9.053, 3.351], [0.899, 4.749, 0.197], [10.589, 0.645, 0.681], [11.978, 2.558, 10.832], [8.57, 1.331, 6.973], [9.159, 3.619, 9.717], [12.23, 10.329, 0.489], [12.041, 9.263, 6.339], [11.798, 12.037, 11.364], [5.801, 8.267, 5.774], [4.078, 10.957, 0.691], [11.629, 11.467, 5.613], [5.743, 11.94, 6.197], [0.335, 10.943, 3.655], [10.335, 6.414, 2.308], [9.866, 8.47, 5.565], [7.775, 10.173, 0.588], [10.092, 11.829, 9.795], [8.746, 9.913, 7.114], [11.6, 3.954, 8.046], [4.178, 2.949, 7.056], [10.051, 9.45, 0.739], [3.21, 5.079, 0.293], [1.866, 2.023, 7.782], [5.388, 2.456, 1.491], [8.988, 3.554, 6.511], [8.056, 0.676, 10.878], [9.565, 6.113, 7.955], [6.149, 6.612, 1.577], [7.599, 4.321, 4.758], [8.343, 3.102, 2.81], [5.782, 9.909, 11.701], [1.249, 7.582, 10.53], [7.229, 8.634, 2.373], [3.716, 3.992, 10.601], [10.294, 8.172, 11.157], [8.253, 0.047, 0.772], [8.309, 5.775, 1.198], [3.428, 6.744, 8.345], [1.316, 7.79, 5.379], [6.612, 6.524, 10.25], [5.931, 0.518, 9.721], [0.112, 6.844, 7.939], [9.526, 3.439, 12.218], [5.271, 7.602, 11.942], [3.562, 4.776, 5.379], [2.13, 0.763, 9.793], [2.901, 7.384, 12.224], [7.129, 11.824, 4.314], [10.536, 1.145, 8.306], [12.081, 2.919, 5.378]]}}, "run_times": ["melt and quenches on learned NEPs in LAMMPS, and an anneal on PET-MAD-S 1.6, 6 runs (103 to 108 atoms): 4,720 to 5,143 s each on 4 vCPUs (AMD EPYC).", "r²SCAN+rVV10 relaxation in VASP, 6 runs (103 to 108 atoms): 698 to 1,457 s each on 16 vCPUs (AMD EPYC).", "r²SCAN response to a field in VASP, 4 runs (103 to 108 atoms): 2,082 to 3,050 s each on 16 vCPUs (AMD EPYC).", "r²SCAN+rVV10 force constants in VASP, 4 runs (103 to 108 atoms): 575 to 870 s each on 16 vCPUs (AMD EPYC).", "r²SCAN+rVV10 elastic constants in VASP, 6 runs (103 to 108 atoms): 576 to 2,123 s each on 16 vCPUs (AMD EPYC, Intel Xeon).", "HSE06 levels in VASP, 4 runs (103 to 108 atoms): 80 to 222 s each on 16 vCPUs (AMD EPYC, Intel Xeon).", "r²SCAN optical spectrum in VASP, 4 runs (103 to 108 atoms): 729 to 937 s each on 16 vCPUs (AMD EPYC)."]}